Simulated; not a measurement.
{"film": "amorphous In–Ga–Zn oxide (In:Ga:Zn = 10:1:1)", "defect": "one added H", "method": "Plane-wave PAW DFT in VASP 6.6.1, with the potentials In_d, Ga_d_GW, Zn, O and H, at 450 eV, in a periodic amorphous cell of about 72 metal atoms, made self-consistent at the one k-point (¼, ¼, ¼). Each run begins with a rough one in PBEsol, which in a charged cell gives a BRMIX warning, as it starts from neutral atoms. Every run is a single point at a structure that r²SCAN relaxed in our DFT code, in a cell that a learned potential had quenched. A defect's structure is a minimum from a search about one site. It needn't be the lowest there, nor its charge the stable one. The cell has one defect for about 100 O, and a uniform background cancels any charge. Its O are matched to the perfect film's by the least movement, which also names any vacant site, and a distance from the defect is from the nearest of that site and its H. r²SCAN and LAK are meta-GGAs, and HSE06 is a screened hybrid. A quadrupole coupling, as NMR sees it, is C_Q = eQV_zz/h, where V_zz is the largest principal value in size of the electric field gradient at the nucleus, with the atoms at rest and no spin. η is that tensor's asymmetry, from 0 to 1, and near 1 the sign of C_Q means little. Q is 2.85783 for ²H, −25.58 for ¹⁷O, 772 for ¹¹⁵In, 107 for ⁷¹Ga and 122 for ⁶⁷Zn, in mb (Pyykkö, Mol. Phys. 116, 1328, 2018), the last good to 8%. The cores are frozen, so their polarisation is left out. The atoms described are any H, any hydroxyl's O, the nearest metal to any H on metal and, where electrons are trapped, the nearby metal or pair of metals whose spheres gain most s electrons in r²SCAN. Beside an H, those must also match the metals that hold the electrons in our DFT code. If that leaves no O or no metal, the most changed one is added, which is that within 4 Å whose 1s level the defect moves most, up or down. In, Ga and Zn count as bonded to O within 2.65, 2.35 and 2.5 Å, and to H within 2.45, 2.2 and 2.25, and H to O within 1.3.", "film's_making": "The film is modelled by 7 cubic, periodic and stoichiometric cells of 177 atoms, with no surface and no hydrogen of their own. A learned potential cooled each from a melt, at 30 K/ps from 1,900 to 700 K, at no pressure. Most compositions were cooled more slowly, but those like this one then tend to crystallise. 1 more of this film's cells was dropped for beginning to crystallise. r²SCAN relaxed the cells to zero pressure, though a cube keeps a shear stress of about 1 GPa, and aged them: it put a vacancy (neutral, and +2) or a proton at each O, or a hydride beside each metal atom, relaxed, undid that and relaxed again, and kept any form that was over 0.04 eV lower with no O–O or metal–metal bond. A wider search can still find lower ones. A sputtered or ALD film isn't made so, and its structure may differ.", "known_errors": "Against PySCF's r²SCAN with all electrons in 11 small molecules, the gradients at In, Ga and Zn were on average 10 to 12% too small with the usual potentials, and 2 to 4% with semicore ones, which free the next s and p shells. With either they were about 4% too small at O, and 3% too large at H. In four cells of amorphous InGaZnO₄, semicore potentials raised In's by 10%, Ga's by 9% and Zn's by 4%. No value here is corrected for that. In five defects' cells with the usual potentials, a cutoff of 600 eV or four k-points moved an element's in r²SCAN by under 1% on average. No larger cell was tried, and no second code has repeated a film.", "lab_check": "Against seven measured couplings of Zn, Ga and O in crystalline oxides and hydroxides, r²SCAN's median miss was 20%, which misses our bar of 15%, LAK's 20% and HSE06's 18%. r²SCAN's were 20 to 26% too small at three Ga, 43% at the one Zn, and up to 17% too large at three O. With semicore potentials, which we tried afterwards, its median miss was 18%. We found none at In or H, or in a film.", "series": "Quadrupole couplings: added H atoms in amorphous In–Ga–Zn oxide (In:Ga:Zn = 10:1:1)", "cell": {"name": "cell 2, site 94", "atoms_with_no_defect": "In60 Ga6 Zn6 O105", "side_Å": 13.31, "film's_density_g/cm³": 6.57}, "charge": "−1", "hydrogen_is": "a hydroxyl", "atoms_within_4_Å_of_the_defect_or_described_below,_by_their_numbers_in_this_cell,_xyz_in_Å": "H 177: 0.00 0.00 0.00; O 142: -0.96 0.21 0.09; O 94: 1.82 -0.38 -0.46; Ga 60: -1.25 1.68 -1.16; O 146: 0.29 -2.02 1.84; In 25: -1.64 -1.16 1.94; O 86: 0.41 2.06 -1.99; In 42: -2.11 -1.50 -1.46; O 150: -1.83 0.38 -2.35; O 161: -0.19 -2.48 -1.78; In 16: 2.37 -1.37 1.40; In 30: 2.42 1.47 -1.21; O 129: -1.48 0.67 2.77; O 173: 1.96 2.55 0.52; O 152: -2.06 -2.56 0.43; In 13: 2.07 -2.02 -1.80; In 2: -0.08 -3.57 0.15; In 35: -1.90 2.50 1.80; In 40: -0.16 0.58 -3.65; O 109: 2.29 0.10 2.96; O 138: 2.06 -3.22 0.06; O 176: 1.43 -0.76 -3.47; In 45: 0.26 3.83 0.54", "about_this_form": ["Its H is bonded as at charge +1, and metals nearby trap the two further electrons. Except in Ga-rich films with no In, such forms nearly always lie over their site's form at +1 in HSE06, even with the Fermi level at the conduction edge.", "The film doesn't go back once this defect is undone, so its changes include a lasting rearrangement."], "nuclei": [{"nucleus": "²H of atom 177", "is": "a hydroxyl's H", "neighbours_(and_how_many_O_each_metal_has)": "nearest O at 0.989 and 1.92 Å; its O has Ga at 1.95 Å (4 O), In at 2.40 Å (6 O), In at 2.58 Å (6 O)", "C_Q_MHz": {"r²SCAN": 0.229, "LAK": 0.228, "HSE06": 0.23}, "η": {"r²SCAN": 0.1, "LAK": 0.1, "HSE06": 0.1}}, {"nucleus": "¹⁷O of atom 142", "is": "a hydroxyl's O", "neighbours_(and_how_many_O_each_metal_has)": "Ga at 1.95 Å (4 O), In at 2.40 Å (6 O), In at 2.58 Å (6 O); H at 0.989 Å", "from_the_defect_Å": 0.99, "in_the_perfect_film": "Ga at 1.82 Å (4 O), In at 2.04 Å (5 O), In at 2.08 Å (5 O)", "moved_from_there_Å": 2.3, "in_the_perfect_film_in_r²SCAN": {"C_Q_MHz": 4.99, "η": 0.29}, "C_Q_MHz": {"r²SCAN": 6.53, "LAK": 6.48, "HSE06": 6.59}, "η": {"r²SCAN": 0.72, "LAK": 0.82, "HSE06": 0.7}}, {"nucleus": "¹¹⁵In of atom 35", "is": "a metal with a share of the trapped electrons", "neighbours": "O at 2.11, 2.23, 2.25 and 2.27 Å; nearest metal In at 2.83 Å", "from_the_defect_Å": 3.62, "in_the_perfect_film": "O at 2.04, 2.10, 2.14, 2.16 and 2.17 Å; nearest metal Zn at 2.99 Å", "moved_from_there_Å": 0.32, "s_electrons_gained_in_r²SCAN": 0.11, "in_the_perfect_film_in_r²SCAN": {"C_Q_MHz": 159, "η": 0.68}, "C_Q_MHz": {"r²SCAN": 161, "LAK": -173, "HSE06": 174}, "η": {"r²SCAN": 0.92, "LAK": 0.98, "HSE06": 0.95}}, {"nucleus": "¹¹⁵In of atom 45", "is": "a metal with a share of the trapped electrons", "neighbours": "O at 2.10, 2.13, 2.16 and 2.35 Å; nearest metal In at 2.83 Å", "from_the_defect_Å": 3.87, "in_the_perfect_film": "O at 2.05, 2.08, 2.09, 2.10 and 2.33 Å; nearest metal Ga at 3.10 Å", "moved_from_there_Å": 0.44, "s_electrons_gained_in_r²SCAN": 0.08, "in_the_perfect_film_in_r²SCAN": {"C_Q_MHz": -159, "η": 0.82}, "C_Q_MHz": {"r²SCAN": 153, "LAK": 162, "HSE06": 164}, "η": {"r²SCAN": 0.62, "LAK": 0.77, "HSE06": 0.63}}], "other_atoms_within_4_Å": {"columns": "the atom (and its neighbours), its distance from the defect in Å, C_Q in MHz in the perfect film in r²SCAN, the same here in r²SCAN, LAK and HSE06, and η here in r²SCAN", "rows": ["O 94 (In3) 1.92 5.32 3.67 3.41 3.91 0.62", "Ga 60 (4 O) 2.39 16.6 12.1 12.2 12.4 0.78", "O 146 (In4) 2.75 2.36 -2.02 -1.82 -2.18 0.92", "In 25 (6 O, was 5 O) 2.80 343 403 400 421 0.74", "O 86 (In3Ga) 2.89 -2.03 -2.74 -2.58 -2.86 0.45", "In 42 (6 O, was 5 O) 2.97 192 171 169 178 0.68", "O 150 (In2Ga) 3.00 5.51 3.65 3.44 3.76 0.64", "O 161 (In4) 3.06 3.47 3.42 3.27 3.54 0.29", "In 16 (6 O) 3.07 136 126 125 133 0.51", "In 30 (5 O) 3.08 132 139 136 145 0.60", "O 129 (In3) 3.21 5.14 4.99 4.56 5.27 0.38", "O 173 (In3) 3.26 6.15 5.79 5.34 6.13 0.30", "O 152 (In3Zn) 3.32 2.78 2.36 2.21 2.45 0.84", "In 13 (6 O) 3.41 -162 -141 -140 -149 0.60", "In 2 (7 O, was 6 O) 3.57 -153 152 151 159 0.95", "In 40 (5 O) 3.70 -125 -160 -158 -170 0.17", "O 109 (In3) 3.75 5.13 5.11 4.59 5.46 0.43", "O 138 (In4) 3.83 2.40 2.29 2.18 2.39 0.73", "O 176 (In3) 3.83 5.15 5.31 4.95 5.59 0.24"]}, "run_times": ["r²SCAN ground state, with core levels and field gradients, in VASP, 2 runs (177 to 178 atoms): 630 to 707 s each on 16 vCPUs (Intel Xeon).", "LAK ground state, with core levels and field gradients, in VASP (178 atoms): 883 s on 16 vCPUs (Intel Xeon).", "HSE06 ground state, with core levels and field gradients, in VASP (178 atoms): 3,793 s on 16 vCPUs (AMD EPYC)."]}